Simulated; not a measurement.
{"film": "amorphous In–Ga–Zn oxide (In:Ga:Zn = 4:1:1)", "defect": "an oxygen vacancy", "method": "Plane-wave PAW DFT in VASP 6.6.1, with the potentials In_d, Ga_d_GW, Zn, O and H, at 450 eV, in a periodic amorphous cell of about 72 metal atoms, made self-consistent at the one k-point (¼, ¼, ¼). Each run begins with a rough one in PBEsol, which in a charged cell gives a BRMIX warning, as it starts from neutral atoms. Every run is a single point at a structure that r²SCAN relaxed in our DFT code, in a cell that a learned potential had quenched. A defect's structure is a minimum from a search about one site. It needn't be the lowest there, nor its charge the stable one. The cell has one defect for about 100 O, and a uniform background cancels any charge. Its O are matched to the perfect film's by the least movement, which also names any vacant site, and a distance from the defect is from the nearest of that site and its H. The O K edge is the absorption of X-rays by one O's 1s electron, in the dipole approximation, as the mean of three polarisations. The cell is made self-consistent, without spin, with a whole 1s electron or half of one taken from that O and from the cell, in the meta-GGA r²SCAN or LAK. With that density held, the empty levels are found at four special k-points. A line's energy is its level, plus the cost in total energy of the whole hole in the same functional, plus one constant for each method, which puts crystalline ZnO's highest peak at 537.6 eV, the median of seven published spectra, which span 1.1 eV. Lines are Gaussians, 1 eV wide at half height, and there are no vibrations or excitations of a second electron. Everything is for 528 to 548 eV. The edge is where the cross-section first reaches 0.25 Mb, the mean energy is weighted by it, and a peak is a maximum that stands out by 3% of the highest. An initial-state shift is the depth of r²SCAN's 1s level with no hole, less the mean in the perfect cell. For that, the levels of the half of the atoms that lie furthest from the defect are aligned with the perfect cell's. The O is the hydroxyl's, or at a vacancy the one within 4 Å whose level the vacancy changes most, up or down. It's compared with the O at the same site of the perfect film. A film's spectrum would be the mean over all its O. The initial-state shifts aren't corrected for the charged defect's periodic images or background. In, Ga and Zn count as bonded to O within 2.65, 2.35 and 2.5 Å, and to H within 2.45, 2.2 and 2.25, and H to O within 1.3.", "film's_making": "The film is modelled by 7 cubic, periodic and stoichiometric cells of 174 atoms, with no surface and no hydrogen of their own. A learned potential cooled each from a melt, at 10 K/ps from 1,900 to 700 K, at no pressure. 1 more of this film's cells was dropped for beginning to crystallise. r²SCAN relaxed the cells to zero pressure, though a cube keeps a shear stress of about 1 GPa, and aged them: it put a vacancy (neutral, and +2) or a proton at each O, or a hydride beside each metal atom, relaxed, undid that and relaxed again, and kept any form that was over 0.04 eV lower with no O–O or metal–metal bond. A wider search can still find lower ones. A sputtered or ALD film isn't made so, and its structure may differ.", "known_errors": "At three sites in r²SCAN with a whole hole, a 3×3×3 mesh in place of the four k-points changed the cross-section by 1% on average, and moved the edge and peaks by at most 0.1 eV, though a faint peak can come or go. No larger cell was tried, and no second code has repeated a spectrum.", "lab_check": "Six measured peaks of crystalline β-Ga₂O₃, In₂O₃ and Mg(OH)₂ were compared with our nearest ones. On the scale that we had fixed beforehand, from the highest peaks of ZnO and MgO, r²SCAN's with a whole hole were 1.0 eV off on average, or 30% of the peaks' spacing, which misses our bar of 15%. That matched different peaks of MgO, so after seeing the spectra we set the scale here on ZnO alone. On it the miss is 0.5 eV (15%) with a whole hole in either functional, which is no fresh test. Half a hole does as well on the oxides, but gives no separate first peak in the hydroxide. The heights weren't checked, and we found no measured spectrum of a film like these or of a defect.", "series": "O K edges: oxygen vacancies in amorphous In–Ga–Zn oxide (In:Ga:Zn = 4:1:1)", "cell": {"name": "cell 4, site 133", "atoms_with_no_defect": "In48 Ga12 Zn12 O102", "side_Å": 13.05, "film's_density_g/cm³": 6.37}, "charge": "+2", "metals_about_the_vacant_site_in_the_perfect_film": "In3Zn", "atoms_within_4_Å_of_the_defect_or_described_below,_by_their_numbers_in_this_cell,_xyz_in_Å": "the vacant site: 0.00 0.00 0.00; In 16: -1.31 -1.72 1.08; O 132: -1.35 0.15 2.02; In 46: 1.83 -0.19 -1.79; Zn 65: -2.26 1.14 0.57; O 162: -1.63 1.76 -1.13; In 2: 0.15 2.63 -0.35; O 85: 1.85 1.88 -1.32; O 137: 1.51 2.26 1.35; O 168: 0.09 0.12 -3.08; O 79: -3.00 -0.72 0.17; O 78: 3.14 -0.43 -0.28; O 99: -1.14 2.78 1.35; In 9: -0.10 1.61 2.90; Zn 66: 3.06 1.36 0.54; O 170: 0.15 -2.18 2.64; O 103: -0.53 -3.40 0.07; O 126: 1.57 -2.28 -2.17; In 38: -1.86 1.04 -3.16; In 44: 1.96 -1.10 3.18", "O": "atom 78", "is": "the most changed O within 4 Å", "neighbours_(and_how_many_O_each_metal_has)": "Ga at 1.90 Å (6 O), Zn at 1.96 Å (5 O), In at 2.02 Å (5 O)", "from_the_defect_Å": 3.18, "in_the_perfect_film": "Zn at 1.99 Å (4 O), Ga at 2.10 Å (6 O), In at 2.16 Å (6 O), In at 2.23 Å (5 O)", "moved_from_there_Å": 0.36, "initial-state_shift_in_r²SCAN_eV": -0.37, "of_which_the_change_from_the_perfect_film_eV": -0.65, "absorption_in_the_perfect_film": {"cross-section_in_Mb_at_every_0.5_eV_from_528_eV": {"r²SCAN, whole hole": "0.00 0.00 0.00 0.00 0.00 0.02 0.06 0.16 0.35 0.62 0.85 0.95 1.00 1.02 0.94 0.81 0.69 0.60 0.57 0.60 0.64 0.64 0.68 0.73 0.71 0.63 0.53 0.44 0.38 0.37 0.38 0.35 0.30 0.28 0.28 0.26 0.25 0.28 0.31 0.33 0.33", "r²SCAN, half a hole": "0.00 0.00 0.00 0.00 0.02 0.05 0.11 0.22 0.38 0.59 0.81 0.93 0.99 1.07 1.08 1.00 0.86 0.75 0.71 0.72 0.74 0.76 0.83 0.91 0.91 0.83 0.71 0.59 0.53 0.51 0.47 0.41 0.35 0.33 0.31 0.29 0.30 0.33 0.34 0.34 0.37", "LAK, whole hole": "0.00 0.00 0.00 0.00 0.00 0.02 0.07 0.19 0.39 0.64 0.86 0.93 0.97 0.99 0.92 0.81 0.68 0.57 0.55 0.58 0.60 0.59 0.63 0.67 0.67 0.60 0.51 0.43 0.37 0.36 0.37 0.35 0.31 0.28 0.28 0.26 0.25 0.28 0.31 0.32 0.33"}, "peaks_in_eV_(and_Mb)": {"r²SCAN, whole hole": "534.3 (1.03), 539.6 (0.73)", "r²SCAN, half a hole": "534.8 (1.09), 539.8 (0.92)", "LAK, whole hole": "534.3 (1.00), 539.7 (0.68)"}, "edge_eV": {"r²SCAN, whole hole": 531.76, "r²SCAN, half a hole": 531.6, "LAK, whole hole": 531.67}, "mean_energy_eV": {"r²SCAN, whole hole": 538.2, "r²SCAN, half a hole": 538.37, "LAK, whole hole": 538.16}}, "absorption_with_the_defect": {"cross-section_in_Mb_at_every_0.5_eV_from_528_eV": {"r²SCAN, whole hole": "0.00 0.00 0.00 0.02 0.07 0.13 0.23 0.33 0.32 0.29 0.37 0.57 0.86 1.08 1.00 0.74 0.53 0.49 0.54 0.55 0.53 0.61 0.71 0.69 0.64 0.65 0.67 0.65 0.61 0.57 0.51 0.46 0.46 0.47 0.46 0.42 0.39 0.39 0.38 0.32 0.30", "r²SCAN, half a hole": "0.00 0.00 0.01 0.05 0.10 0.19 0.29 0.33 0.33 0.34 0.40 0.52 0.79 1.06 1.07 0.83 0.63 0.60 0.61 0.59 0.64 0.76 0.79 0.72 0.71 0.75 0.79 0.83 0.82 0.72 0.64 0.60 0.59 0.59 0.54 0.50 0.49 0.47 0.40 0.36 0.36", "LAK, whole hole": "0.00 0.00 0.01 0.04 0.11 0.16 0.25 0.31 0.30 0.30 0.41 0.59 0.85 1.02 0.94 0.72 0.53 0.49 0.53 0.54 0.51 0.57 0.66 0.64 0.60 0.61 0.63 0.61 0.57 0.55 0.51 0.48 0.47 0.48 0.46 0.41 0.39 0.39 0.36 0.30 0.29"}, "peaks_in_eV_(and_Mb)": {"r²SCAN, whole hole": "531.7 (0.34), 534.6 (1.09), 539.1 (0.72)", "r²SCAN, half a hole": "534.7 (1.11), 538.8 (0.79), 541.7 (0.83)", "LAK, whole hole": "534.6 (1.02), 537.3 (0.55), 539.1 (0.67), 541.0 (0.63)"}, "edge_eV": {"r²SCAN, whole hole": 531.06, "r²SCAN, half a hole": 530.79, "LAK, whole hole": 531.02}, "mean_energy_eV": {"r²SCAN, whole hole": 538.95, "r²SCAN, half a hole": 539.17, "LAK, whole hole": 538.89}}, "change_from_the_perfect_film_eV": {"edge": {"r²SCAN, whole hole": -0.7, "r²SCAN, half a hole": -0.82, "LAK, whole hole": -0.65}, "mean energy": {"r²SCAN, whole hole": 0.75, "r²SCAN, half a hole": 0.8, "LAK, whole hole": 0.73}}, "run_times": ["r²SCAN ground state, with core levels and field gradients, in VASP, 2 runs (173 to 174 atoms): 438 to 749 s each on 16 vCPUs (AMD EPYC, Intel Xeon).", "r²SCAN single point with a core hole, and its absorption at that density, in VASP, 2 runs (173 to 174 atoms): 1,496 to 2,702 s each on 16 vCPUs (AMD EPYC, Intel Xeon).", "r²SCAN single point with half a core hole, and its absorption at that density, in VASP, 2 runs (173 to 174 atoms): 2,006 to 2,223 s each on 16 vCPUs (AMD EPYC, Intel Xeon).", "LAK single point with a core hole, and its absorption at that density, in VASP, 2 runs (173 to 174 atoms): 1,259 to 1,829 s each on 16 vCPUs (AMD EPYC).", "LAK ground state, with core levels and field gradients, in VASP, 2 runs (173 to 174 atoms): 736 to 739 s each on 16 vCPUs (Intel Xeon)."]}